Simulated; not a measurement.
{"formula": "MnRh14Ir", "space_group": "P4/mmm", "property": "electric field gradients and quadrupole couplings", "method": {"name": "r²SCAN", "program": "dft", "known_error": "These runs use the DFT code's usual PAW data, as the ground state did."}, "notes": ["The gradients are for atoms at rest. Vzz is the tensor's principal value of largest size. A coupling is the size of eQVzz/h, for the isotope's tabulated quadrupole moment Q (Stone, IAEA, INDC(NDS)-0833, 2021). A site's number counts its element's sites in the structure's order.", "Spin–orbit coupling is left out, which can move the gradients at and beside Ir. In our tests it moved some heavy elements' by next to nothing, and Bi's in Bi₂Se₃ by over half.", "The gradients are those of the magnetic state, whose order, uneven filling of the orbitals or slight distortion can give a site a gradient or an asymmetry that the structure's symmetry forbids. Where it makes a site's atoms differ, the largest is given. An NQR line leaves out the hyperfine field of that order, which would split it.", "The remaining notes are on the crystal's structure and ground state.", "r²SCAN can give a metal moments that are too large, or that the real one lacks, and can choose the wrong order."], "caution": "Some of these results are doubtful; see the notes after them.", "values": {"sites": {"Mn": {"Vzz_1e21_V_per_m2": 0.75, "asymmetry": 0.0, "isotope": "55Mn", "quadrupole_coupling_size_MHz": 5.95, "highest_NQR_line_MHz": 1.79}, "Rh1": {"Vzz_1e21_V_per_m2": -0.45, "asymmetry": 0.0}, "Rh2": {"Vzz_1e21_V_per_m2": 1.47, "asymmetry": 0.0}, "Rh3": {"Vzz_1e21_V_per_m2": null}, "Rh4": {"Vzz_1e21_V_per_m2": -3.35, "asymmetry": 0.94}, "Rh5": {"Vzz_1e21_V_per_m2": 0.88, "asymmetry": 0.18}, "Ir": {"Vzz_1e21_V_per_m2": 1.39, "asymmetry": 0.0, "Vzz_axis": "along c", "isotope": "191Ir", "quadrupole_coupling_size_MHz": 27.4, "highest_NQR_line_MHz": 13.7}}}, "structure": {"cell": {"a": 5.377, "c": 7.608}, "sites": [["Mn", "1a", 0, 0, 0], ["Rh", "1b", 0, 0, 0.5], ["Rh", "1d", 0.5, 0.5, 0.5], ["Rh", "2e", 0, 0.5, 0.5], ["Rh", "2f", 0, 0.5, 0], ["Rh", "8r", 0.2505, 0.2505, 0.2502], ["Ir", "1c", 0.5, 0.5, 0]], "relaxed_in": "r²SCAN", "starting_structure": "a calculated one from the Alexandria database"}, "ground_state": {"method": "r²SCAN", "program": "dft", "energy_above_hull_meV_per_atom": 6, "magnetic_order": "antiferromagnetic"}, "notes_on_the_results": {"notes": ["In 10²¹ V/m², Vzz comes out as −0.32 (asymmetry 0.08) at Rh3. That isn't given as a value, since it changes much with the k-points.", "At Ir, a coarser mesh of k-points changes the gradient by 7%.", "By Löwdin's projections in the DFT code, Ir's d orbitals hold 7.81 electrons, and dxy + dx²−y² − (dxz + dyz)/2 − dz² is +0.02, with z along the axis of Vzz. These counts move charge from anions to cations, so they compare only between sites with like neighbours, and to about 0.03 electron. A positive imbalance makes Vzz more positive, but uneven p orbitals, which aren't counted, often outweigh it.", "The gradient at Ir is less sure than the known error says.", "At Mn, Rh1, Rh2, Rh4 and Rh5, a coarser mesh of k-points may change the gradient by up to a quarter, or by 0.04 × 10²¹ V/m² where it is small.", "Where the asymmetry is near 1, Vzz's sign and axis say little."]}, "run_times": {"this_property": ["r²SCAN single point with electric field gradients (32 atoms, 245 k-points, spin-polarised): 4.3 min on 16 vCPUs (Intel Xeon).", "r²SCAN single point with electric field gradients on a coarser k-mesh as a check (32 atoms, 147 k-points, spin-polarised): 76 s on 16 vCPUs (Intel Xeon).", "r²SCAN single point (32 atoms, 600 k-points, spin-polarised): 2.6 min on 16 vCPUs (AMD EPYC).", "Together these used 2.2 vCPU-hours."]}}